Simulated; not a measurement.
{"formula": "In2S3", "space_group": "P2_1/m", "property": "relaxed structure and formation energy", "method": {"name": "r²SCAN", "program": "dft", "known_error": "On compounds other than oxides and halides in our tests, it missed measured formation enthalpies by 0.06 eV per atom and volumes by 1.6% on average. Its competing phases and elements may have used any of our builds. Put on one zero, their energies agreed within 0.13 meV per atom in nine of ten, but about one magnetic run in fifty ended in another state."}, "notes": ["The hull is built from a list of measured and predicted phases of these elements, in the same method. Most of those were relaxed by a learned potential and then loosely by DFT, which in a few left the potential's cell as it was.", "A label such as In1 counts that element's sites, in the structure's order.", "The formation energy is relative to tetragonal In and orthorhombic S₈.", "The gap in r²SCAN is typically 20 to 30% too narrow, by our tests."], "caution": "Some of these results are doubtful; see the notes after them.", "structure": {"cell": {"a": 6.588, "b": 3.945, "c": 11.343, "beta": 120.45}, "sites": [["In", "2e", 0.2231, 0.25, 0.121], ["In", "2e", 0.2068, 0.25, 0.4838], ["S", "2e", 0.4656, 0.25, 0.3665], ["S", "2e", 0.7715, 0.25, 0.013], ["S", "2e", 1.0566, 0.25, 0.6538]], "relaxed_in": "r²SCAN", "before_relaxation": {"source": "a calculated one from the Open Quantum Materials Database", "space_group": "P2_1/m", "cell": {"a": 6.474, "b": 3.92, "c": 9.446, "beta": 101.86}, "sites": [["In", "2e", 0.1546, 0.25, 0.1356], ["In", "2e", 0.2661, 0.25, 0.5336], ["S", "2e", 0.5032, 0.25, 0.3353], ["S", "2e", 0.76, 0.25, 0.016], ["S", "2e", 0.9421, 0.25, 0.6486]]}}, "values": {"formation_energy_eV_per_atom": -0.732, "energy_above_hull_meV_per_atom": 35, "cohesive_energy_eV_per_atom": 3.46, "band_gap_eV": 1.83, "gap_is_direct": false, "least_direct_gap_eV": 1.96, "density_g_per_cm3": 4.26, "volume_Å3_per_atom": 25.41, "magnetic_order": "none", "dimensions_of_bonding": 3, "is_polar": false, "nearest_neighbours_Å": {"In–S": 2.41}, "neighbours": {"In1": "4 S (1 at 2.41, 2 at 2.50 and 1 at 2.58 Å) [InS₄, with angles of 95, 104, 119 and 120°]", "In2": "6 S at 2.57 to 2.78 Å [InS₆ octahedron, angles 79 to 100°]", "S1": "4 In (1 at 2.41, 1 at 2.64 and 2 at 2.78 Å)", "S2": "3 In (2 at 2.50 and 1 at 2.58 Å)", "S3": "3 In (2 at 2.57 and 1 at 2.58 Å)"}, "shortest_distances_of_other_pairs_Å": {"In–In": 3.45}, "lowest_mixture_of_other_formulas": [{"formula": "In11S16", "space_group": "P-4m2", "share_of_atoms": 0.982, "formation_energy_eV_per_atom": -0.744, "structure_is_from": "the Materials Project"}, {"formula": "S", "share_of_atoms": 0.018}], "energy_above_that_mixture_meV_per_atom": -1}, "measured": ["Measured on In2S3 (β, I41/amd): band gap 2.0 eV (direct).", "Measured on In2S3 (I41/amd): band gap 2.1 eV.", "Measured on In2S3 (I41/amd): cohesive energy 3.45 eV per atom (heats of formation).", "Measured on In2S3 (I41/amd): density 4.63 g/cm³.", "Measured on In2S3 (β, I41/amd): density 4.63 g/cm³ (300 K).", "Measured on In2S3 (β, I41/amd): density 4.61 g/cm³.", "Measured on In2S3 (I41/amd): formation enthalpy -360 kJ/mol, or -0.74 eV/atom (298 K, thermochemical tables).", "Measured on In2S3 (I41/amd): formation enthalpy -355.6 kJ/mol (298 K).", "Measured on In2S3 (I41/amd): formation enthalpy -355.8 kJ/mol (298 K).", "Measured on In2S3 (β, I41/amd): smallest direct gap 2.0 eV (300 K, optical).", "Measured on In2S3 (β, I41/amd): smallest direct gap 2.03 eV (300 K, optical).", "Measured on In2S3 (β, tetragonal, spinel type, I41/amd): smallest direct gap 2.03 eV.", "Measured on In2S3 (R-3c): volume 21.83 Å³/atom (diffraction)."], "notes_on_the_results": {"notes": ["DFT reaches this structure both by itself and after a learned potential has taken the relaxation's first steps. No distortion of lower symmetry was looked for, except any that an order of spins or orbitals brings, so the crystal may be unstable against one.", "The crystal's relaxation moved far from the starting structure.", "Through its 4 S, In1 shares edges with 2 In, and corners with 5 In (In–S–In 104 to 124°). Through its 6 S, In2 shares edges with 6 In, and corners with 3 In (In–S–In 111 to 124°).", "The crystal lies 35 meV per atom above another structure of this formula, a measured one (COD 4000813) in space group I4_1/amd. That structure has a formation energy of −0.767 eV per atom and 24.1 Å³ per atom, and is listed with 40 atoms in its primitive cell. On its own mesh of k-points, that structure's gap is 1.4 eV in r²SCAN.", "No moments survive from a start with parallel spins.", "The band gap is indirect, from a point near k = (0.5, 0.14, −0.5) to Γ. The least direct gap lies at Γ. Here k is in the reciprocal axes of the conventional cell."]}, "run_times": {"relaxation_and_ground_state": ["The learned potential PET-MAD, first guess at the structure, which DFT may not use (10 atoms): 15 s on 4 vCPUs (AMD EPYC).", "r²SCAN single point, 3 runs (10 atoms): from 11 s (36 k-points, spin-polarised) to 15 s (150 k-points) on 4 vCPUs (AMD EPYC), summing to 37 s.", "r²SCAN relaxation, 4 runs (10 atoms): from 7 s (24 k-points, 2 steps) to 21 s (30 k-points, 14 steps) on 4 vCPUs (AMD EPYC), summing to 58 s.", "r²SCAN single point with band energies (10 atoms, 36 k-points, bands at 101 k-points): 8 s on 16 vCPUs (AMD EPYC).", "r²SCAN single point with band energies (10 atoms, 36 k-points, bands at 44 k-points): 11 s on 4 vCPUs (AMD EPYC).", "Together these used 10 vCPU-minutes."]}}